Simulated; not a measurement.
{"material": "Rh(001) on YPO₄(100) (zircon structure)", "family": "metal films on oxides and halides", "design": {"metal": "Rh(001)", "substrate": "YPO4(100)"}, "interface": "Rh(001) on YPO₄(100) (zircon structure)", "metal_structure": "fcc", "model": "A clean film on a clean face, at 0 K. It is strained to a common cell with at least six of its atoms to a layer, and never to a smaller one or a multiple of that, even where the two lattices match, so it usually meets the face at many different sites. The work of adhesion is the work to part them, or twice the metal's surface energy if that is less. The contact angle follows from it by the Young–Dupré equation.", "method": "r²SCAN+rVV10 with PAW at 450 eV, in the DFT code. The learned potential PET-MAD searched for the face's reconstruction and the film's placing, and DFT relaxed the lowest that it found, with the ceramic's lower half held and the film's outer layers rigid. There is no dipole correction. Each material's crystal and surface energy, and an insulator's band edges, were calculated once beforehand, and aren't among this design's timed runs.", "check_against_measurements": {"summary": "The work of adhesion was compared with published wetting, mostly read at second hand (Harding 1970, Ogino 1973, Li 1992, Gladkikh 2015, and others). Nearly all is of liquid drops, whose works were divided by 0.78, the median ratio of the liquids' measured tensions to the calculated surface energies. On 46 pairs, changes were 0.73 J/m² off, against 0.84 for predicting none, but changes of substrate alone were no better than predicting none, and Fe, Co and Ni on silica came out about 1 J/m² too low. So the least change is supported only for a change of metal. A single contact angle, fitted to all pairs, does better, at 0.60. Pairs that reacted in the laboratory were left out, though some are allowed here, such as Ti on MgO. The angle was not scored, and the height and the barrier are unchecked. Three pairs that were found later, on Y₂O₃ and BaTiO₃, were missed by 0.4 to 0.6 J/m², and leave those figures nearly as they are. Only 16 of the listed crystals were compared, so the rest are unchecked, as are films of Sb, Bi and compounds.", "properties": {"work of adhesion": {"bar": "missed, with an error in a change of 0.73 J/m² where at most 0.45 was allowed, and 73% of signs right where 80% were needed", "least_change_taken_as_resolved": "0.8 J/m²"}}, "failed": {"a work of adhesion's change between two substrates": "an error in a change of 0.68 J/m², against a bar of 0.45 and 0.60 for predicting no change"}}, "work_of_adhesion_J_per_m2": 1.0, "work_to_part_J_per_m2": 1.0, "work_to_part_before_sides_relax_J_per_m2": 1.19, "work_to_part_by_PET_MAD_J_per_m2": 0.51, "given_back_as_sides_relax_J_per_m2": {"film": 0.03, "ceramic": 0.17}, "contact_angle_degrees": 132, "metal_surface_energy_J_per_m2": 3.08, "ceramic_surface_energy_mean_of_both_faces_J_per_m2": 0.93, "first_layer_above_highest_ceramic_atom_angstrom": 2.0, "first_layer_to_nearest_ceramic_atom": {"Rh–O": {"least_angstrom": 2.11, "mean_angstrom": 2.83, "film_atoms": 12, "film_atoms_near_the_least": 4, "near_means_within_angstrom": 0.35}, "Rh–P": {"least_angstrom": 3.51, "mean_angstrom": 3.69, "film_atoms": 12, "film_atoms_near_the_least": 11, "near_means_within_angstrom": 0.35}, "Rh–Y": {"least_angstrom": 3.37, "mean_angstrom": 3.61, "film_atoms": 12, "film_atoms_near_the_least": 11, "near_means_within_angstrom": 0.35}}, "in_the_top_angstrom_of_a_cell_of_the_bare_face": "2 O", "area_angstrom2": 82.8, "film_principal_strains": [0.03, -0.0666], "angle_as_laid_between_film_shortest_in_plane_bond_and_face_shortest_repeat_degrees": 24.6, "k_mesh": [4, 2, 1], "electron_barrier_with_HSE06_edges_eV": 4.01, "ceramic_HSE06_gap_on_its_mesh_eV": 7.91, "barrier_range_over_the_middle_atoms_eV": 0.15, "barrier_definition": "The bulk's HSE06 conduction edge, lined up on the electrostatic potential at the slab's middle atoms, less the slab's r²SCAN+rVV10 Fermi level. The range is the span of those atoms' line-ups. That span is between single sites of a thin, relaxed slab, and isn't the mean's error. In 173 test designs the innermost atoms alone moved the mean by at most about 0.25 eV.", "bulk_HSE06_and_r2SCAN_edges_seconds_on_16_CPUs": 46, "crystals": ["YPO₄ is indexed in I41/amd, with a = 6.876 Å, c = 6.019 Å, as DFT relaxed it. It started from the Crystallography Open Database's entry 1530427, which PET-MAD relaxed first."], "structure_relaxed_by_PET_MAD": {"cell_angstrom": [[6.019, 0.0, 0.0], [0.0, 13.753, 0.0], [0.0, 0.0, 28.008]], "elements": ["O", "O", "O", "O", "P", "P", "O", "O", "O", "O", "O", "O", "Y", "Y", "Y", "Y", "P", "P", "O", "O", "O", "O", "O", "O", "O", "O", "O", "O", "P", "P", "O", "O", "O", "O", "O", "O", "Y", "Y", "Y", "Y", "P", "P", "O", "O", "O", "O", "O", "O", "O", "O", "O", "O", "P", "P", "O", "O", "O", "O", "O", "O", "Y", "Y", "Y", "Y", "P", "P", "O", "O", "O", "O", "O", "O", "Rh", "Rh", "Rh", "Rh", "Rh", "Rh", "Rh", "Rh", "Rh", "Rh", "Rh", "Rh", "Rh", "Rh", "Rh", "Rh", "Rh", "Rh", "Rh", "Rh", "Rh", "Rh", "Rh", "Rh", "Rh", "Rh", "Rh", "Rh", "Rh", "Rh", "Rh", "Rh", "Rh", "Rh", "Rh", "Rh", "Rh", "Rh", "Rh", "Rh", "Rh", "Rh", "Rh", "Rh", "Rh", "Rh", "Rh", "Rh"], "positions_angstrom": [[3.521, 3.437, 5.5], [3.521, 10.314, 5.5], [4.0, -0.0, 5.5], [4.0, 6.876, 5.5], [4.531, 3.439, 6.621], [4.531, 10.315, 6.621], [1.987, 1.187, 6.608], [1.987, 8.064, 6.608], [5.536, 2.251, 6.607], [5.536, 9.127, 6.607], [5.535, 4.627, 6.606], [5.535, 11.503, 6.606], [1.598, 3.438, 6.745], [1.598, 10.315, 6.745], [5.924, 0.0, 6.743], [5.924, 6.877, 6.743], [2.992, 13.752, 6.622], [2.992, 6.876, 6.622], [1.987, 5.688, 6.609], [1.987, 12.565, 6.609], [3.885, 0.0, 7.91], [3.885, 6.876, 7.91], [3.639, 3.438, 7.911], [3.639, 10.314, 7.911], [0.538, 13.752, 8.936], [0.538, 6.876, 8.936], [0.966, 3.439, 8.935], [0.966, 10.316, 8.935], [1.505, 0.0, 10.14], [1.505, 6.876, 10.14], [5.06, 4.644, 10.14], [5.06, 11.52, 10.14], [2.463, 5.671, 10.14], [2.463, 12.547, 10.14], [2.463, 1.206, 10.14], [2.463, 8.082, 10.14], [4.514, 0.0, 10.14], [4.514, 6.876, 10.14], [3.009, 3.438, 10.14], [3.009, 10.315, 10.14], [0.0, 3.438, 10.14], [0.0, 10.315, 10.14], [5.06, 2.233, 10.14], [5.06, 9.109, 10.14], [0.954, 3.446, 11.363], [0.951, 10.313, 11.366], [0.55, 13.747, 11.362], [0.553, 6.881, 11.366], [3.577, 3.469, 12.362], [3.581, 10.322, 12.386], [3.948, 13.733, 12.366], [3.942, 6.883, 12.384], [4.54, 3.433, 13.557], [4.527, 10.333, 13.6], [2.015, 1.212, 13.537], [2.033, 8.076, 13.623], [5.508, 2.238, 13.54], [5.491, 9.127, 13.622], [5.5, 4.638, 13.612], [5.5, 11.53, 13.616], [1.528, 3.437, 13.617], [1.528, 10.32, 13.604], [5.995, 13.769, 13.617], [5.995, 6.884, 13.602], [2.984, 13.771, 13.56], [2.996, 6.869, 13.599], [2.022, 5.674, 13.608], [2.024, 12.565, 13.612], [3.966, 0.068, 14.735], [3.99, 6.86, 14.764], [3.554, 3.387, 14.73], [3.535, 10.339, 14.768], [6.77, 15.509, 16.723], [4.307, 14.37, 16.78], [7.719, 13.228, 16.793], [5.822, 17.793, 16.793], [9.241, 16.654, 16.78], [7.221, 21.238, 16.785], [4.791, 20.077, 16.775], [8.228, 18.965, 16.827], [6.325, 23.536, 16.781], [3.761, 22.386, 16.869], [5.31, 25.806, 16.83], [8.756, 24.698, 16.774], [8.531, 14.954, 18.661], [6.006, 13.78, 18.702], [3.51, 12.652, 18.692], [7.529, 17.239, 18.7], [5.002, 16.065, 18.66], [9.022, 20.668, 18.697], [6.465, 19.515, 18.674], [4.004, 18.369, 18.693], [8.016, 22.952, 18.718], [5.516, 21.821, 18.715], [7.069, 25.258, 18.671], [4.512, 24.105, 18.698], [6.767, 15.51, 20.614], [4.259, 14.364, 20.614], [7.77, 13.218, 20.614], [5.763, 17.802, 20.614], [9.274, 16.656, 20.614], [7.268, 21.24, 20.614], [4.76, 20.094, 20.614], [8.271, 18.948, 20.614], [6.265, 23.533, 20.614], [3.757, 22.386, 20.614], [5.262, 25.825, 20.614], [8.773, 24.679, 20.614], [8.522, 14.937, 22.508], [6.014, 13.791, 22.508], [3.506, 12.645, 22.508], [7.519, 17.229, 22.508], [5.011, 16.083, 22.508], [9.024, 20.667, 22.508], [6.516, 19.521, 22.508], [4.008, 18.375, 22.508], [8.02, 22.96, 22.508], [5.513, 21.814, 22.508], [7.017, 25.252, 22.508], [4.51, 24.106, 22.508]]}, "structure_relaxed_by_DFT": {"cell_angstrom": [[6.019, 0.0, 0.0], [0.0, 13.753, 0.0], [0.0, 0.0, 28.008]], "elements": ["O", "O", "O", "O", "P", "P", "O", "O", "O", "O", "O", "O", "Y", "Y", "Y", "Y", "P", "P", "O", "O", "O", "O", "O", "O", "O", "O", "O", "O", "P", "P", "O", "O", "O", "O", "O", "O", "Y", "Y", "Y", "Y", "P", "P", "O", "O", "O", "O", "O", "O", "O", "O", "O", "O", "P", "P", "O", "O", "O", "O", "O", "O", "Y", "Y", "Y", "Y", "P", "P", "O", "O", "O", "O", "O", "O", "Rh", "Rh", "Rh", "Rh", "Rh", "Rh", "Rh", "Rh", "Rh", "Rh", "Rh", "Rh", "Rh", "Rh", "Rh", "Rh", "Rh", "Rh", "Rh", "Rh", "Rh", "Rh", "Rh", "Rh", "Rh", "Rh", "Rh", "Rh", "Rh", "Rh", "Rh", "Rh", "Rh", "Rh", "Rh", "Rh", "Rh", "Rh", "Rh", "Rh", "Rh", "Rh", "Rh", "Rh", "Rh", "Rh", "Rh", "Rh"], "positions_angstrom": [[3.521, 3.437, 5.5], [3.521, 10.314, 5.5], [4.0, -0.0, 5.5], [4.0, 6.876, 5.5], [4.531, 3.439, 6.621], [4.531, 10.315, 6.621], [1.987, 1.187, 6.608], [1.987, 8.064, 6.608], [5.536, 2.251, 6.607], [5.536, 9.127, 6.607], [5.535, 4.627, 6.606], [5.535, 11.503, 6.606], [1.598, 3.438, 6.745], [1.598, 10.315, 6.745], [5.924, 0.0, 6.743], [5.924, 6.877, 6.743], [2.992, 13.752, 6.622], [2.992, 6.876, 6.622], [1.987, 5.688, 6.609], [1.987, 12.565, 6.609], [3.885, 0.0, 7.91], [3.885, 6.876, 7.91], [3.639, 3.438, 7.911], [3.639, 10.314, 7.911], [0.538, 13.752, 8.936], [0.538, 6.876, 8.936], [0.966, 3.439, 8.935], [0.966, 10.316, 8.935], [1.505, 0.0, 10.14], [1.505, 6.876, 10.14], [5.06, 4.644, 10.14], [5.06, 11.52, 10.14], [2.463, 5.671, 10.14], [2.463, 12.547, 10.14], [2.463, 1.206, 10.14], [2.463, 8.082, 10.14], [4.514, 0.0, 10.14], [4.514, 6.876, 10.14], [3.009, 3.438, 10.14], [3.009, 10.315, 10.14], [0.0, 3.438, 10.14], [0.0, 10.315, 10.14], [5.06, 2.233, 10.14], [5.06, 9.109, 10.14], [0.963, 3.445, 11.346], [0.958, 10.316, 11.351], [0.542, 13.746, 11.347], [0.547, 6.876, 11.351], [3.569, 3.468, 12.33], [3.565, 10.329, 12.364], [3.958, 13.726, 12.333], [3.958, 6.866, 12.358], [4.542, 3.427, 13.519], [4.523, 10.32, 13.57], [2.016, 1.209, 13.488], [2.035, 8.073, 13.566], [5.508, 2.232, 13.488], [5.49, 9.12, 13.565], [5.498, 4.634, 13.57], [5.484, 11.525, 13.598], [1.531, 3.431, 13.608], [1.522, 10.314, 13.618], [5.994, 13.764, 13.609], [6.003, 6.88, 13.615], [2.984, 13.769, 13.521], [3.003, 6.872, 13.566], [2.04, 5.668, 13.594], [2.03, 12.559, 13.57], [3.964, 0.069, 14.697], [3.991, 6.9, 14.742], [3.559, 3.38, 14.692], [3.538, 10.284, 14.751], [6.767, 15.511, 16.754], [4.301, 14.372, 16.72], [7.721, 13.218, 16.762], [5.812, 17.803, 16.762], [9.233, 16.648, 16.72], [7.214, 21.233, 16.757], [4.788, 20.073, 16.706], [8.222, 18.958, 16.798], [6.325, 23.54, 16.76], [3.76, 22.388, 16.806], [5.315, 25.814, 16.8], [8.75, 24.704, 16.708], [8.545, 14.95, 18.626], [6.014, 13.79, 18.655], [3.515, 12.648, 18.641], [7.525, 17.232, 18.654], [4.99, 16.069, 18.624], [9.028, 20.673, 18.645], [6.468, 19.516, 18.637], [4.003, 18.373, 18.641], [8.025, 22.95, 18.667], [5.512, 21.824, 18.665], [7.069, 25.258, 18.638], [4.511, 24.103, 18.648], [6.769, 15.511, 20.583], [4.261, 14.365, 20.583], [7.772, 13.219, 20.583], [5.765, 17.803, 20.583], [9.276, 16.657, 20.583], [7.27, 21.241, 20.583], [4.762, 20.095, 20.583], [8.273, 18.949, 20.583], [6.267, 23.533, 20.583], [3.759, 22.387, 20.583], [5.264, 25.826, 20.583], [8.775, 24.679, 20.583], [8.524, 14.938, 22.477], [6.016, 13.792, 22.477], [3.508, 12.646, 22.477], [7.521, 17.23, 22.477], [5.013, 16.084, 22.477], [9.026, 20.668, 22.477], [6.518, 19.522, 22.477], [4.01, 18.376, 22.477], [8.023, 22.96, 22.477], [5.515, 21.814, 22.477], [7.019, 25.252, 22.477], [4.512, 24.106, 22.477]]}, "run_times": ["search of a film's placings with PET-MAD (120 atoms): 117 s on 16 vCPUs (AMD EPYC).", "r²SCAN+rVV10 relaxation of a slab, 5 runs (48 to 120 atoms): 47 to 206 s each on 16 vCPUs (AMD EPYC, Intel Xeon).", "r²SCAN+rVV10 levels of a slab (120 atoms): 62 s on 16 vCPUs (AMD EPYC)."]}